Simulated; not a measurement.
{"formula": "Cs2NaScF6", "space_group": "Fm-3m", "property": "Seebeck coefficient against doping and temperature", "of": {"carriers": "electrons"}, "method": {"name": "Boltzmann equation at a constant relaxation time, on r²SCAN's bands with spin–orbit coupling", "program": "The DFT code and BoltzTraP2 26.3.1", "known_error": "In our only tests with gaps over 1 eV in r²SCAN, on three oxides and TiCoSb, whose gaps reach 2.2 eV, it fell short of all 14 measured coefficients, typically by a third."}, "notes": ["BoltzTraP2 interpolated the bands from 18 k-points that symmetry leaves distinct, and misses further points near the edges by about 2 meV.", "Each mass is that of one parabolic band with as many electrons and the same conductivity or Seebeck coefficient.", "While one sign of carrier conducts, the coefficient depends on how the relaxation time changes with energy, and not on its length. The second set of values has scattering in proportion to the density of states, which in doped crystals missed measurements by more, nearly always falling short, and sometimes had the wrong sign.", "Doping only moves the Fermi level in the static crystal's bands, which is crude at 10²¹ per cm³. Phonon drag and polarons are left out, and whether the crystal can be so doped or so heated isn't calculated.", "The remaining notes are on the crystal's structure and ground state.", "The gap of a halide in r²SCAN is typically 25 to 35% too narrow, by our tests."], "caution": "Some of these results are doubtful; see the notes after them.", "structure": {"cell": {"a": 8.823}, "sites": [["Cs", "8c", 0.25, 0.25, 0.25], ["Na", "4a", 0, 0, 0], ["Sc", "4b", 0.5, 0.5, 0.5], ["F", "24e", 0.2697, 0, 0]], "relaxed_in": "r²SCAN", "starting_structure": "a calculated one from the Materials Project"}, "values": {"net_doping_per_cm3": [1e+18, 1e+19, 1e+20, 1e+21], "seebeck_coefficient_microvolt_per_K": {"300 K": [-852, -654, -456, -259], "600 K": [-887, -688, -490, -290], "900 K": [-895, -696, -498, -297]}, "seebeck_coefficient_with_scattering_by_density_of_states_microvolt_per_K": {"300 K": [-786, -587, -389, -196], "600 K": [-858, -660, -461, -262], "900 K": [-879, -682, -486, -287]}, "conductivity_over_relaxation_time_1e18_per_ohm_m_s": {"300 K": [0.0013, 0.013, 0.13, 1.2], "600 K": [0.00068, 0.0068, 0.068, 0.66], "900 K": [0.00046, 0.0046, 0.046, 0.44]}, "fermi_level_above_the_conduction_band_bottom_eV": {"300 K": [-0.2, -0.14, -0.08, -0.02], "600 K": [-0.46, -0.35, -0.23, -0.11], "900 K": [-0.73, -0.55, -0.37, -0.19]}, "conductivity_mass_in_electron_masses": {"300 K": [21, 21, 22, 23], "600 K": [41, 41, 41, 43], "900 K": [61, 61, 62, 63]}, "seebeck_mass_in_electron_masses": {"300 K": [16, 16, 16, 16], "600 K": [11, 11, 10, 10], "900 K": [7.4, 7.4, 7.4, 7.2]}, "highest_power_factor_over_relaxation_time_1e10_W_per_m_K2_s": {"300 K": 8.3, "600 K": 5.5, "900 K": 3.9}, "doping_at_that_power_factor_per_cm3": {"300 K": 1e+21, "600 K": 1e+21, "900 K": 1e+21}, "seebeck_coefficient_at_that_power_factor_microvolt_per_K": {"300 K": -259, "600 K": -290, "900 K": -297}, "gap_of_these_bands_eV": 7.62}, "ground_state": {"method": "r²SCAN", "program": "dft", "energy_above_hull_meV_per_atom": 0, "magnetic_order": "none"}, "notes_on_the_results": {"notes": ["The electrons are so heavy that they may hop rather than move in bands, which the calculation assumes.", "The bands have a gap of 7.62 eV, against a gap of 7.68 eV without spin–orbit coupling.", "Within 0.3 eV of their bottom, the conduction bands have minima at Γ (one valley, shared by 2 bands) and at Γ (one valley, 0.03 eV higher).", "The highest power factor is sought among the dopings of 10¹⁷ to 10²¹ per cm³ that give the coefficient the carriers' own sign, and leave the Fermi level within 0.5 eV of the gap. At 300, 600 and 900 K it is still rising at one of those limits."]}, "run_times": {"this_property": ["r²SCAN+SOC single point with band energies, 2 runs (10 atoms, 4×4×4 k-mesh): 5 s (bands at 16 k-points) and 9 s (bands at 26 k-points) on 16 vCPUs (AMD EPYC).", "BoltzTraP2, band interpolation and Boltzmann transport (10 atoms, 19 bands, 18 irreducible k-points): 10 s on 4 vCPUs (Intel Xeon).", "BoltzTraP2, band interpolation and search for valleys (10 atoms, 19 bands, 18 irreducible k-points): 3 s on 4 vCPUs (Intel Xeon).", "Together these used 4.6 vCPU-minutes."]}}